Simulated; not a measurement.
{"formula": "HgBeSe2", "space_group": "Pna2_1", "property": "point defect", "of": {"defect": "Li on Hg's site"}, "method": {"name": "DD-RSH-CAM supercell at one k-point, with the atoms held where r²SCAN left them after a search in PBEsol, and corrected for its size", "program": "VASP 6.6.1, with our DFT code for the band gap and the permittivities, and pydefect 0.10.1 for the correction", "known_error": "Four deep acceptors' levels were 0.4 to 1.2 eV deeper than measured."}, "notes": ["Charges from +1 to −1 were calculated, in a supercell of 48 atoms whose images lie 9.5 Å apart. There, at one mean-value k-point, away from Γ, VASP relaxed ten defect structures with PBEsol, and then, with r²SCAN, the best at each charge that the defect held. A relaxation stops, often at its first step in the second functional, once it is predicted to gain under 4 meV more in the first or 8 meV in the second, and that gain is counted. One that runs out of steps may have up to 50 meV left. The size correction (after Kumagai and Oba) uses a static permittivity of 13.3 to 14.6 by axis.", "This Li has no valence electron left to give once the defect's charge is −1, so at +1 the further holes are on the host's atoms. Only the nearest neighbours are listed, so longer bonds may be left out.", "The remaining notes are on the crystal's structure and ground state.", "The gap in r²SCAN is typically 20 to 30% too narrow, by our tests.", "With spin–orbit coupling a gap in r²SCAN is usually too narrow, so it needn't be nearer the real one than the gap without."], "caution": "Some of these results are doubtful; see the notes after them.", "structure": {"cell": {"a": 6.797, "b": 8.027, "c": 6.567}, "sites": [["Hg", "4a", 0.0879, 0.1249, 0], ["Be", "4a", 0.0712, 0.6256, 0.0068], ["Se", "4a", 0.0536, 0.5962, 0.6653], ["Se", "4a", 0.1103, 0.1527, 0.5978]], "relaxed_in": "r²SCAN", "starting_structure": "a calculated one from the Alexandria database"}, "values": {"host_band_gap_eV": 2.24, "stable_charges": null, "transition_levels": [{"charges": "+1/-1", "above_valence_band_eV": null, "below_conduction_band_eV": null}]}, "ground_state": {"method": "r²SCAN", "program": "our DFT code", "energy_above_hull_meV_per_atom": 30, "magnetic_order": "none"}, "notes_on_the_results": {"notes": ["VASP then ran DD-RSH-CAM on two of the defect's structures and on the perfect cell, with the atoms held. Those are the states that were stable in r²SCAN or might become so, and the hybrid hasn't tested any other charge. The valence-band top is the perfect cell's highest level, moved by r²SCAN's step from its k-point to the true top, and the gap of 2.2 eV is DD-RSH-CAM's by our DFT code. These values leave out spin–orbit coupling, which narrows the ground state's gap by 0.10 eV. DD-RSH-CAM's share of exact exchange falls from 100% at short range to 13% at long range, which is the inverse of the crystal's electronic permittivity, and is half way between at 0.4 Å.", "The study in r²SCAN has these doubts. At a charge of +1, but for the move of the valence-band top to HSE06's, holes are bound hardly more deeply than in the perfect crystal, if at all, and may lie on the host. So that charge isn't counted. Whether a charge more positive than −1 is stable isn't known, since that turns on an energy that this method can't give. The hybrid ran only on its structures, so a level beside a charge of +1 isn't settled here either.", "As the Fermi level rises through the gap, the defect's charge seems to go from +1 to −1. (+1/−1) isn't settled, and came out 0.41 eV above the valence-band top and 1.83 eV below the conduction-band bottom. It takes more than one electron at once (negative U), and there the charge 0 lies 0.36 eV higher by a hydrogen-like estimate.", "Counting from the valence-band top, the study from r²SCAN's energies, in HSE06's gap of 1.9 eV, has (+1/−1) at 0.14 eV. That puts (+1/−1) 1.78 eV below HSE06's conduction-band bottom. Not all of that study's levels are settled.", "At a charge of −1, it has 4 Se at 2.54 to 2.57 Å, where Hg had 4 Se at 2.66 to 2.68 Å. At a charge of +1, it has 4 Se at 2.48 to 2.63 Å, where Hg had 4 Se at 2.66 to 2.68 Å, and one Se atom has moved 1.0 Å off its site, and two Se have formed a bond of 2.42 Å."]}, "run_times": {"this_property": ["Our DFT code, r²SCAN DFPT permittivity and Born charges with their ground state (16 atoms, 72 k-points, further k-points of its own for the field's response): 77 s on 16 vCPUs (AMD EPYC).", "Our DFT code, RPA@r²SCAN dielectric matrix at one q-point with its ground state (16 atoms, 2 k-points, 1,495 empty bands, 150 eV screening cutoff): 49 s on 16 vCPUs (AMD EPYC).", "Our DFT code, DD-RSH-CAM single point (16 atoms, 54 k-points): 5.2 min on 16 vCPUs (AMD EPYC).", "Our DFT code, r²SCAN single point (16 atoms, 36 k-points): 16 s on 4 vCPUs (AMD EPYC).", "Our DFT code, HSE06 single point (16 atoms, 54 k-points): 5.3 min on 16 vCPUs (Intel Xeon).", "Our DFT code, r²SCAN single point with band energies (16 atoms, 54 k-points, bands at 4 k-points): 27 s on 4 vCPUs (AMD EPYC).", "Our DFT code, r²SCAN DFPT Γ-point phonons, permittivity and Born charges with their ground state (16 atoms, 72 k-points, further k-points of its own for the field's response): 3.0 min on 16 vCPUs (AMD EPYC).", "pydefect, finite-size charge corrections, 14 runs: 2 to 3 s each on 4 vCPUs (AMD EPYC), summing to 36 s.", "Its runs, timed or not, include those on the perfect crystal, and the semilocal search for the defect's structures."]}}